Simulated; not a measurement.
{"formula": "CsAuF6", "space_group": "R-3", "property": "lattice thermal conductivity", "of": {"temperature_K": 300}, "method": {"name": "the phonons' Boltzmann equation with three-phonon, four-phonon and isotope scattering, and wave-like tunnelling between branches, on forces from r²SCAN", "program": "The DFT code, phono3py 4.13 and FourPhonon 1.3, with our own scripts for the force constants", "known_error": "In our tests near 300 K, some in PBEsol, crystals that were too anharmonic for this method or had imaginary modes came out at 0.3 to 4 times the measured value."}, "notes": ["The crystal is taken as perfectly ordered, and any mixing of its elements on one kind of site, as in a solid solution, would usually lower the conductivity, and greatly if their masses differ widely.", "Wavevectors q are in the reciprocal axes of the conventional cell.", "The values leave out spin–orbit coupling.", "The remaining notes are on the crystal's structure and ground state.", "In our tests on compounds of Rh, Ir, Pd, Pt or Au with oxygen or a halogen, the gap in r²SCAN was typically 30 to 50% narrower than HSE06's, which may itself be too wide.", "With spin–orbit coupling a gap in r²SCAN is usually too narrow, so it needn't be nearer the real one than the gap without."], "caution": "Some of these results are doubtful; see the notes after them.", "structure": {"cell": {"a": 7.864, "c": 7.968}, "sites": [["Cs", "3a", 0, 0, 0], ["Au", "3b", 0, 0, 0.5], ["F", "18f", 0.0496, 0.2165, 0.6411]], "relaxed_in": "r²SCAN", "starting_structure": "a calculated one from the Materials Cloud three-dimensional crystals database, as copied in the data set Massive Atomic Diversity"}, "values": {"conductivity_W_per_m_K": null}, "ground_state": {"method": "r²SCAN", "program": "dft", "energy_above_hull_meV_per_atom": 0, "magnetic_order": "none"}, "notes_on_the_results": {"notes": ["The conductivity isn't settled, since at 300 K the calculated widths of its phonons are on average 16.3% of their frequencies, counting none as over 100%, and we trust this perturbation theory only up to 8%. Without four-phonon scattering, whose calculated rates are unsure once they are so high, the mean width would be 2.7%. The fitted force constants give no imaginary phonon.", "The solution itself came to 0.59 W/(m K), as a mean over directions. That and the figures below may be far off, and count as no values. In our tests, crystals that were too anharmonic mostly came out at 0.4 to 0.9 times their measured conductivities, but CuI at 4 times. The force constants were fitted to the forces in 170 randomly displaced supercells, with Born charges found by perturbation theory with r²SCAN.", "By direction, the solution came to 0.51 W/(m K) in the plane of a and b, and 0.76 along c.", "The heat capacity is 1.95 MJ/(m³ K). In displacements as large as classical thermal motion's, the cubic forces are 18% of the harmonic ones. The strongest bonds set that figure, which says little of a loosely held atom. Over all the modes, most of which carry little heat, the phonons' widths are on average 16.3% of their frequencies, and would be 2.7% without four-phonon scattering. Four-phonon collisions make 39% of the scattering of those that carry the heat.", "Half of the heat is carried by phonons below 25 cm⁻¹, and nine tenths below 49, in a spectrum that reaches 651 and whose widest gap runs from 282 to 588. Half is carried by free paths of over 3.5 nm, in modes that hold 2.1% of the heat capacity. Half is carried by phonons that are faster than 1.7 km/s, and half by those that live longer than 2.2 ps. These medians follow whichever modes still carry the heat, so more scattering can raise them.", "By frequency, in steps of 10 cm⁻¹ from zero, the shares of the heat are 7, 25, 25, 23, 10, 3, 1 and 1%, with 4% above 80. By branch, counted from the lowest at each wavevector, the first 6 carry 42, 24, 23, 4, 1 and 1%, and the other 18 together 5%.", "These are the 8 modes with the largest shares of the heat on this mesh of 1,701 wavevectors, each with its number of equivalent wavevectors, its frequency, speed and lifetime, and their joint share: branch 3 at q = (1/9, 0, 0), ×6, 13 cm⁻¹, 2.3 km/s, 7.7 ps, 2.2%; branch 3 at q = (1/9, 0, 1/7), ×6, 16 cm⁻¹, 2.2 km/s, 8.7 ps, 2.0%; branch 3 at q = (0, 1/9, 1/7), ×6, 16 cm⁻¹, 2.2 km/s, 7.1 ps, 1.7%; branch 2 at q = (1/9, 0, 0), ×6, 8 cm⁻¹, 1.4 km/s, 15 ps, 1.7%; branch 1 at q = (1/9, 0, 0), ×6, 3 cm⁻¹, 0.63 km/s, 62 ps, 1.3%; branch 1 at q = (0, 1/9, 1/7), ×6, 9 cm⁻¹, 1.4 km/s, 13 ps, 1.3%; branch 3 at q = (0, 0, 1/7), ×2, 15 cm⁻¹, 2.5 km/s, 6.5 ps, 0.9%; branch 1 at q = (1/9, 0, 1/7), ×6, 8 cm⁻¹, 1.4 km/s, 9.4 ps, 0.9%. The modes nearest Γ also stand for the longer waves that the mesh misses, so their shares, and those of the lowest frequencies, depend on the mesh. The four-phonon rates are sampled at random, so the lifetime and share of a mode that is scattered mostly that way can be far off.", "It would be 73% higher without four-phonon scattering, the same with one isotope of each element, and 1% higher by relaxation times. Tunnelling between modes gives 45% of it, or 0.27 W/(m K), which is left out of the shares of the heat above. Our own correction for the longest sound waves, which phono3py's mesh samples poorly, gives 4% of the conductivity. In grains of 100 nm, whose walls scatter every phonon, it is 0.58 W/(m K), or 98% as much. That includes 0.27 W/(m K) of tunnelling, which was calculated again with the walls' scattering added to the modes' widths. Of the heat in those grains, tunnelling aside, half is carried below 26 cm⁻¹ and nine tenths below 50, and the lowest three branches carry 88%. With tunnelling, the conductivity within such a grain is 0.50 W/(m K) along a, 0.50 along b and 0.73 along c. Tunnelling isn't calculated again for the mean values without four-phonon scattering and with one isotope of each element, but is held at 0.27 W/(m K).", "By the fitted force constants, the lowest optical mode at Γ is 65 cm⁻¹, moving the atoms mostly perpendicular to c, with 70% of its kinetic energy on Cs, 19% on Au and 11% on F; and the lowest mode of the waves that double the cell, at q = (0, 1/2, 1), is 16 cm⁻¹, moving the atoms mostly along c, with 44% of its kinetic energy on Au, 30% on Cs and 26% on F. Under 40 cm⁻¹ the fit can be off by tens of cm⁻¹, and can hide a weak instability. A mode can be low because its atoms are heavy, so these shares needn't show which atom is held most loosely.", "At 300 K its phonons are strongly damped. Heat then also shifts their frequencies, which is left out, and can change the value by a third or more.", "A separate calculation of its harmonic spectrum, by frozen waves, found no imaginary mode at its own wavevectors."]}, "run_times": {"this_property": ["Drawing of randomly displaced supercells: 1 s on 4 vCPUs (Intel Xeon).", "r²SCAN single point, 172 runs: from 8 s (24 atoms, 6 k-points) to 29 s (40 atoms, 9 k-points) on 4 vCPUs (AMD EPYC), summing to 50 min.", "r²SCAN single point, 2 runs (40 atoms, 12 k-points): 10 s each on 16 vCPUs (AMD EPYC).", "r²SCAN DFPT permittivity and Born charges with their ground state (8 atoms, 5×5×5 k-mesh, further k-points of its own for the field's response): 11 s on 16 vCPUs (AMD EPYC).", "phono3py and FourPhonon, phonon Boltzmann transport with three-phonon scattering and randomly sampled four-phonon processes, after a fit of force constants to given forces (8 atoms, 1,701 three-phonon q-points): 8.2 min on 16 vCPUs (AMD EPYC).", "Together these used 5.6 vCPU-hours."]}}